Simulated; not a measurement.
{"formula": "Mo3Cr3Ga2", "space_group": "Pmm2", "property": "magnetic ground state among collinear orders", "method": {"name": "r²SCAN", "program": "dft", "known_error": "On metals of V to Ni other than oxides and halides in our tests, it told rightly whether a magnet has a net moment or is an antiferromagnet in 82 of 96, made strong magnets' net moments 14% too large on average, and gave moments to 13 of 22 that have no magnetic order. Its competing phases and elements may have used any of our builds. Put on one zero, their energies agreed within 0.13 meV per atom in nine of ten, but about one magnetic run in fifty ended in another state."}, "notes": ["The moments are spins alone, and a site's is that within a sphere whose radius is about 0.4 of its atom's shortest bond.", "A label such as Mo1 counts that element's sites, in the structure's order.", "Moments that are too large can reverse the polarisation's sign, as they do in iron.", "r²SCAN puts the magnetic metals Cr, Fe and Co too low in energy beside many of their compounds, so one that has been made can seem unstable, most of all where that element is among its competing phases.", "In our tests r²SCAN made most magnetic metals' net moments too large, a few by over half. A weak moment can be several times too large, and even a large one may not be real.", "r²SCAN's large moments on Cr made several metals' volumes over 5% too large in our tests."], "caution": "Some of these results are doubtful; see the notes after them.", "structure": {"cell": {"a": 4.811, "b": 4.887, "c": 4.813}, "sites": [["Mo", "1a", 0, 0, 0], ["Mo", "2h", 0.5, 0.2517, 0.2488], ["Cr", "1a", 0, 0, 0.5066], ["Cr", "2f", 0.2485, 0.5, 0.7542], ["Ga", "1b", 0, 0.5, 0.2577], ["Ga", "1c", 0.5, 0, 0.7444]], "relaxed_in": "r²SCAN", "starting_structure": "a calculated one from the Open Quantum Materials Database"}, "values": {"magnetic_order": "ferrimagnetic", "kind_of_order_is_decided_in_this_method": true, "net_moment_μB_per_formula_unit": 0.68, "magnetisation_T": 0.07, "site_moments_μB": {"Mo1": -0.39, "Mo2": -0.08, "Cr1": 1.57, "Cr2": [2.35, -2.51]}, "spin_polarisation_at_fermi_level_percent": -9, "list_of_orders": [{"order": "spins opposed in all of the Cr2–Cr2 pairs at 2.29 Å, all at 2.46 Å and half at 4.75 Å (2.2 μB on only 2/3 of the Cr)", "energy_meV_per_magnetic_atom": -128}, {"order": "spins opposed in all of the Cr2–Cr2 pairs at 2.29 Å, all at 2.46 Å, half of the Cr1–Cr2 pairs at 2.94 Å, none of the Cr2–Cr2 pairs at 4.75 Å and none of the Cr1–Cr1 pairs at 4.84 Å", "energy_meV_per_magnetic_atom": -116}, {"order": "spins opposed in all of the Cr2–Cr2 pairs at 2.29 Å, all at 2.46 Å, half of the Cr1–Cr2 pairs at 2.94 Å, none of the Cr2–Cr2 pairs at 4.75 Å and all of the Cr1–Cr1 pairs at 4.84 Å", "energy_meV_per_magnetic_atom": -105}, {"order": "parallel spins on Cr1 with Cr2 opposed (0.4 to 1.5 μB on Cr)", "energy_meV_per_magnetic_atom": 0}]}, "ground_state": {"method": "r²SCAN", "program": "dft", "energy_above_hull_meV_per_atom": 115}, "notes_on_the_results": {"notes": ["By their coarse meshes of k-points, the list's energies can be several meV off.", "The polarisation is averaged over about 0.1 eV, and is negative since it favours the minority spin.", "Spins are opposed in all of the Cr2–Cr2 pairs at 2.39 Å and in all at 2.42 Å.", "This is the lowest state found from 24 collinear starts. The list's distances and energies, per Cr, are from rougher runs with fewer k-points, on the structure relaxed from parallel spins. The order that ends lowest has all of Cr2–Cr2 at 2.29 Å, all at 2.46 Å, half of Cr1–Cr2 at 2.94 Å, half of Cr2–Cr2 at 4.75 Å and none of Cr1–Cr1 at 4.84 Å opposed. With the two compared states relaxed and with the full k-points, this state lies 162 meV per Cr below the state whose large Cr spins are parallel. The list leaves out further states, from −13.4 up.", "In its magnetic order, a distortion shifts atoms by up to 0.03 Å, which is averaged out in the structure that is given."]}}